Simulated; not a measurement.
{"formula": "Ag2CdSiTeSe3", "space_group": "Cm", "property": "point defect", "of": {"defect": "Se vacancy", "site": ["Se", "2a", 0.8543, 0, 0.7006]}, "method": {"name": "HSE06 supercell at one k-point, with the atoms held where r²SCAN+rVV10 left them after a search in PBEsol, and corrected for its size", "program": "VASP 6.6.1, with our DFT code for the band gap and the permittivities, and pydefect 0.10.1 for the correction", "known_error": "Seven anion vacancies' levels were 0.5 eV from measured ones on average."}, "notes": ["Charges from +2 to −4 were calculated, in a supercell of 48 atoms whose images lie 11.1 Å apart. There, at one mean-value k-point, away from Γ, VASP relaxed 25 defect structures with PBEsol, and then, with r²SCAN+rVV10, the best at each charge that the defect held. A relaxation stops, often at its first step in the second functional, once it is predicted to gain under 4 meV more in the first or 8 meV in the second, and that gain is counted. One that runs out of steps may have up to 50 meV left. The size correction (after Kumagai and Oba) uses a static permittivity of 9.7 to 11.2 by axis. Of two sites it is on the one that is lowest at a charge of +2, by 0.07 eV in PBEsol. Its other charges were started only there, and on another site its levels may differ.", "VASP then ran HSE06 on four of the defect's structures and on the perfect cell, with the atoms held. Those are the states that were stable in r²SCAN or might become so, and the hybrid hasn't tested any other charge. The valence-band top is the perfect cell's highest level, moved by r²SCAN's step from its k-point to the true top, and the gap of 1.2 eV is HSE06's by our DFT code. These values leave out spin–orbit coupling, which hardly changes the ground state's gap.", "The remaining notes are on the crystal's structure and ground state.", "r²SCAN+rVV10 puts Cu's and Ag's filled d levels too high, so such a compound's gap is typically 0.6 to 1.1 eV too narrow, and can close."], "caution": "Some of these results are doubtful; see the notes after them.", "values": {"host_band_gap_eV": 1.21, "stable_charges": null, "transition_levels": [{"charges": "+2/0", "above_valence_band_eV": null, "below_conduction_band_eV": null}, {"charges": "0/-1", "above_valence_band_eV": null, "below_conduction_band_eV": null}]}, "structure": {"cell": {"a": 8.453, "b": 8.272, "c": 7.328, "beta": 124.04}, "sites": [["Ag", "4b", 0, 0.2284, 0], ["Cd", "2a", 0.4725, 0, 0.4823], ["Si", "2a", 0.965, 0, 0.4795], ["Te", "2a", 0.3234, 0, 0.7419], ["Se", "2a", 0.8543, 0, 0.7006], ["Se", "4b", 0.3675, 0.2787, 0.2518]], "relaxed_in": "r²SCAN+rVV10", "starting_structure": "a calculated one from the Open Quantum Materials Database"}, "ground_state": {"method": "r²SCAN+rVV10", "program": "our DFT code", "energy_above_hull_meV_per_atom": 62, "magnetic_order": "none"}, "notes_on_the_results": {"notes": ["As the Fermi level rises through the gap, the defect's charge seems to go from +2 to 0, then −1. (+2/0) isn't settled: at a charge of +1, the search for a trapped electron found only one that has at most a quarter of its orbital on any one atom, and whose depth this method can't give. Whatever that state's energy, the charges +2 and 0 cross 0.16 eV above the valence-band top and 1.05 eV below the conduction-band bottom. The charge of 0 may not be stable at all, since the state at a charge of +1 may lie lower. (0/−1) isn't settled, and came out 1.03 eV above the valence-band top and 0.18 eV below the conduction-band bottom.", "Counting from the valence-band top, the study from r²SCAN+rVV10's energies, in the same gap, has (0/−1) at 1.02 eV.", "At a charge of +2, one Si atom nearby moves 1.0 Å away from the site, and then has 2 Se at 2.22 Å, 1 Te at 2.47 Å and 1 Ag at 2.71 Å. At a charge of 0, one Ag atom nearby moves 3.2 Å, into the empty site, and then has 1 Si at 2.49 Å, 2 Ag at 2.74 to 3.01 Å, 2 Se at 2.75 to 2.92 Å, 1 Cd at 2.85 Å and 1 Te at 2.91 Å, while one other Ag atom moves 3.1 Å. At a charge of −1, with one unpaired electron and 55% of the atoms' spin on one Cd, one Si and two Ag, one Ag atom nearby moves 2.0 Å towards the site, and then has 1 Si at 2.55 Å, 1 Ag at 2.63 Å, 1 Te at 2.71 Å and 1 Cd at 2.84 Å, while one other Ag atom moves 1.9 Å towards the site.", "At a charge of 0 it has in effect become Ag on Se's site beside a vacancy of Ag. No barrier to that change was calculated, so a plain vacancy may persist, with other levels. Only the nearest neighbours are listed, so longer bonds may be left out."]}, "run_times": {"this_property": ["Our DFT code, r²SCAN single point, 2 runs (8 atoms): 11 s (45 k-points) and 22 s (180 k-points) on 4 vCPUs (AMD EPYC).", "Our DFT code, r²SCAN single point with band energies (8 atoms, 120 k-points, bands at 195 k-points): 22 s on 16 vCPUs (AMD EPYC).", "Our DFT code, r²SCAN single point with band energies, 2 runs (8 atoms, 120 k-points, bands at 15 k-points): 28 to 32 s each on 4 vCPUs (Intel Xeon).", "Our DFT code, HSE06 single point with band energies (8 atoms, 75 k-points, bands at 1 k-point): 80 s on 16 vCPUs (AMD EPYC).", "Our DFT code, r²SCAN single point with band energies (8 atoms, 100 k-points, bands at 4 k-points): 17 s on 4 vCPUs (AMD EPYC).", "Our DFT code, r²SCAN DFPT Γ-point phonons, permittivity and Born charges with their ground state (8 atoms, 180 k-points, further k-points of its own for the field's response): 2.6 min on 16 vCPUs (AMD EPYC).", "pydefect, finite-size charge corrections, 37 runs: 2 to 5 s each on 4 vCPUs, summing to 86 s.", "Its runs, timed or not, include those on the perfect crystal, and the semilocal search for the defect's structures."]}}